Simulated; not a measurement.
{"formula": "Y3ScS6", "space_group": "Pnnm", "property": "spin–orbit splittings at the band edges", "method": {"name": "r²SCAN with spin–orbit coupling", "program": "dft", "known_error": "In our tests on 11 semiconductors with no atom heavier than tellurium, r²SCAN's split-off energies were typically 5% under the measured ones (in Carrier and Wei, arXiv:cond-mat/0403409), while its gaps are usually too narrow, and its spin splittings have had only one test against measurement (Sakano et al., arXiv:1205.3005)."}, "notes": ["The bands, and so the gap, were made self-consistent with spin–orbit coupling, with no atom moved.", "The crystal has an inversion, which with time reversal keeps every level twofold, so no band's spins are split."], "values": {"r²SCAN_gap_without_the_coupling_eV": 0.89, "r²SCAN_gap_with_the_coupling_eV": 0.88, "valence_top_at": "Γ", "conduction_bottom_at": "Γ", "valence_spin_splitting_meV": 0, "valence_spin_splitting_coefficient_α_eV_Å": 0, "conduction_spin_splitting_meV": 0, "conduction_spin_splitting_coefficient_α_eV_Å": 0}, "structure": {"cell": {"a": 13.53, "b": 16.333, "c": 3.807}, "sites": [["Y", "4g", 0.2489, 0.1023, 0], ["Y", "4g", 0.3157, 0.8508, 0], ["Y", "4g", 0.4549, 0.2788, 0], ["Sc", "2a", 0, 0, 0], ["Sc", "2c", 0, 0.5, 0], ["S", "4g", 0.1075, 0.2483, 0], ["S", "4g", 0.12, 0.8859, 0], ["S", "4g", 0.1862, 0.71, 0], ["S", "4g", 0.1876, 0.4776, 0], ["S", "4g", 0.4073, 0.5783, 0], ["S", "4g", 0.4803, 0.1044, 0]], "relaxed_in": "r²SCAN", "starting_structure": "a guess, made by putting other elements into another crystal's structure, and relaxing or resizing it with learned potentials"}, "ground_state": {"method": "r²SCAN", "program": "dft", "energy_above_hull_meV_per_atom": 13, "magnetic_order": "none"}, "notes_on_the_results": {"notes": ["Without the coupling, neither edge is a threefold level that lies clear of the other bands, so no split-off energy is given.", "The remaining notes are on the crystal's structure and ground state.", "At its size, the gap in r²SCAN is typically 20 to 40% too narrow, by our tests, and can be under half the real one."]}, "run_times": {"this_property": ["r²SCAN+SOC single point with band energies (40 atoms, 16 k-points, with a search for the band edges over many further k-points): 42 s on 16 vCPUs (AMD EPYC)."]}}